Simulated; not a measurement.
{"material": "amorphous Si₇₅Al₁₆B₉ oxynitride with 55% N", "nominal_atomic_percent": {"Al": 6.48, "B": 3.64, "N": 32.74, "O": 26.79, "Si": 30.36}, "how_its_cells_were_made": "The learned potential PET-MAD-S 1.6 cooled 6 melts of about 100 atoms (starting temperature 3700 to 4300 K) at 100 to 120 K/ps, with its pressure corrected to DFT's, to 45% of their starting temperature, and then to 300 K in a few ps. VASP, in r²SCAN+rVV10 without spin, then relaxed each glass's atoms and volume at 0 K. Springs kept the hot anions from pairing. So fast a quench leaves more disorder than a real glass has, and the composition may really crystallise or unmix.", "cell": "Number 6 of 6. One cell's values scatter about the glass's.", "atoms_in_the_cell": {"Al": 6, "B": 4, "N": 34, "O": 28, "Si": 32}, "structure": {"method": "A learned potential's quench, last relaxed in r²SCAN+rVV10 by our DFT code.", "cubic_cell_side_angstrom": 10.687, "positions_angstrom": {"Al": [[5.66, 2.15, 8.69], [6.43, 3.91, 6.55], [4.01, 2.57, 1.71], [9.42, 3.41, 5.47], [6.46, 7.05, 3.33], [9.68, 6.42, 1.99]], "B": [[3.41, 9.64, 6.24], [8.67, 6.22, 4.62], [4.95, 7.98, 5.37], [8.97, 9.28, 7.82]], "N": [[10.68, 4.5, 10.23], [6.56, 2.27, 10.37], [0.85, 6.6, 5.83], [0.76, 10.68, 2.56], [6.31, 7.72, 5.08], [1.46, 1.33, 5.01], [10.28, 8.68, 7.45], [10.46, 7.91, 2.76], [3.81, 6.11, 9.6], [5.06, 5.85, 3.22], [6.64, 6.87, 9.48], [7.71, 10.42, 5.78], [10.61, 9.7, 4.94], [2.48, 2.3, 2.61], [6.67, 4.93, 0.93], [8.99, 7.5, 5.33], [5.12, 0.42, 9.29], [6.71, 10.2, 0.93], [9.32, 6.2, 8.07], [5.18, 9.15, 2.65], [4.65, 3.67, 8.52], [6.64, 0.96, 3.52], [8.92, 0.04, 8.16], [4.73, 4.32, 5.84], [2.19, 8.89, 6.25], [4.42, 9.29, 5.25], [0.45, 2.23, 8.46], [0.48, 3.64, 5.93], [5.33, 3.22, 2.76], [6.78, 2.18, 7.31], [2.38, 8.29, 3.53], [0.52, 2.41, 0.72], [7.76, 8.4, 7.55], [8.97, 6.44, 0.28]], "O": [[8.7, 3.2, 1.14], [2.52, 5.16, 4.51], [2.48, 4.97, 7.13], [8.98, 5.05, 5.12], [0.78, 0.34, 7.2], [8.11, 4.36, 9.52], [4.76, 8.34, 0.02], [9.41, 1.18, 3.94], [8.33, 9.45, 3.49], [2.75, 9.53, 9.27], [8.19, 6.41, 3.31], [2.46, 3.57, 9.8], [4.37, 1.91, 4.74], [4.19, 4.11, 0.78], [3.9, 6.96, 5.38], [0.32, 10.39, 9.8], [6.74, 7.45, 1.5], [6.94, 5.57, 7.05], [4.79, 8.43, 8.2], [7.04, 3.24, 4.93], [3.35, 0.09, 3.4], [3.74, 10.58, 7.15], [1.59, 8.78, 0.86], [9.2, 1.95, 6.36], [2.78, 2.47, 6.93], [4.87, 1.01, 1.36], [2.37, 0.58, 0.49], [10.41, 4.85, 2.28]], "Si": [[5.37, 4.68, 1.98], [7.57, 6.68, 8.02], [5.85, 2.43, 4.12], [7.48, 3.58, 0.15], [10.51, 0.65, 8.59], [3.79, 9.29, 3.65], [10.11, 7.09, 6.8], [5.85, 0.07, 2.36], [1.48, 4.98, 5.84], [1.19, 2.18, 6.67], [5.82, 8.75, 1.1], [0.66, 9.57, 6.48], [4.17, 5.36, 4.65], [8.05, 0.25, 4.18], [1.46, 1.33, 1.63], [1.76, 9.95, 10.43], [3.67, 3.84, 7.12], [4.17, 9.93, 8.58], [2.92, 1.53, 4.08], [1.12, 8.92, 2.41], [5.96, 0.75, 0.01], [9.43, 5.41, 9.62], [10.23, 3.77, 1.09], [7.47, 8.69, 5.91], [4.91, 7.28, 9.4], [0.92, 3.13, 9.83], [7.99, 1.05, 7.0], [0.24, 0.49, 4.12], [9.64, 8.59, 4.06], [2.17, 7.57, 5.14], [3.81, 4.51, 9.8], [7.29, 6.38, 0.28]]}}, "density": {"method": "The volume that VASP's r²SCAN+rVV10 gave after the learned potential's quench.", "known_error": "It was 4% from the measured density (root mean square) in 45 oxide glasses and dense films.", "g_per_cm3": 2.76}, "thermal_conductivity": {"method": "Calculated by the harmonic theory of Allen and Feldman, in r²SCAN+rVV10 without spin, by our plane-wave PAW DFT code. That relaxed the cell's atoms again at its volume, to 0.003 eV/Å, and found its force constants by perturbation theory, at 500 eV and Γ. They were interpolated to 4×4×4 wavevectors, with the long-ranged forces of the Born charges. A mode's diffusivity sums its couplings to the others by the heat flux, and we gave that sum's delta function a Gaussian's standard deviation of 1.7 meV, which is four spacings of the lower half of the modes. The modes have Bose–Einstein statistics, and the structure is frozen at every temperature. Anharmonicity, the long free paths of sound waves, any electrons' heat and a film's interfaces are left out.", "known_error": "It usually reads low, and it failed its check on films. For about 55 bulk oxide glasses at room temperature, it gave a median 0.8 of the measured value, and 0.65 to 1.1 for eight in ten. About a quarter of those were measured as diffusivities, which we multiplied by our own heat capacities. For 19 oxide and nitride films the median was 0.8 too, but that range was 0.5 to 1.6, and it predicted the changes between one laboratory's films no better than assuming none. In–Zn and In–Ga–Zn oxides read 0.45 to 0.75, and no oxide of Hf or Zr could be checked. Other temperatures are nearly unchecked, and the cold values can be much lower still, as Si₃N₄'s was at 100 K.", "cautions": ["Some of these results are doubtful; see the notes after them."], "at_300_k_w_per_m_k": 1.16, "along_x_y_and_z_at_300_k_w_per_m_k": [1.13, 1.22, 1.12], "by_temperature_w_per_m_k": {"100 K": 0.452, "150 K": 0.704, "200 K": 0.898, "250 K": 1.04, "300 K": 1.16, "400 K": 1.31, "500 K": 1.4, "600 K": 1.46}, "notes_on_the_results": {"cautions": ["In this cell, halving or doubling the Gaussian changes the value at 100 K by 10%."]}}, "dielectric_response": {"method": "Perturbation theory in r²SCAN+rVV10 by our DFT code, on a shifted 2×2×2 mesh, with the ions' part from the harmonic modes at Γ. One soft mode can dominate that part in a cell.", "known_error": "These weren't themselves checked against measurements. In 356 oxide cells both constants were a median 2% above those of a method in VASP, whose static constant erred by about 25% against measured oxides. That one was 1.6 to 1.8 times too high for five of nine films with much La or Zr, and only 0.4 to 0.6 of the four highest measured constants, those of Nb₂O₅, SrTa₂O₆, LaLuO₃ and a bismuth borate.", "electronic_dielectric_constant": 3.22, "static_dielectric_constant": 6.91, "mean_born_charges_e": {"Al": 2.81, "B": 2.13, "N": -2.21, "O": -1.9, "Si": 3.21}}, "run_times": ["r²SCAN+rVV10 relaxation, perturbation theory with a field and Allen–Feldman sums in our DFT code (104 atoms): 389 s on 16 vCPUs (AMD EPYC)."]}